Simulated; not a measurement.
{"formula": "GdYC2I2", "space_group": "Cm", "property": "magnetic ground state among collinear orders", "method": {"name": "r²SCAN+rVV10", "program": "dft", "known_error": "On compounds whose moments are Gd's in our tests, it told rightly whether a magnet has a net moment or is an antiferromagnet in 74 of 88, and gave a net moment to 14 of the 68 antiferromagnets. Its competing phases and elements may have used any of our builds. Put on one zero, their energies agreed within 0.13 meV per atom in nine of ten, but about one magnetic run in fifty ended in another state."}, "notes": ["The moments are spins alone, and a site's is that within a sphere whose radius is about 0.4 of its atom's shortest bond.", "The values with spin–orbit coupling rest on a further run, with no atom moved and the spins started along c. All the others leave it out.", "Without a U, r²SCAN+rVV10 can turn an insulating oxide or halide with moments into a metal."], "caution": "Some of these results are doubtful; see the notes after them.", "structure": {"cell": {"a": 7.276, "b": 3.914, "c": 10.493, "beta": 93.7}, "sites": [["Gd", "2a", 0, 0, 0], ["Y", "2a", 0.2899, 0, 0.2655], ["C", "2a", 0.5687, 0, 0.166], ["C", "2a", 0.7218, 0, 0.1048], ["I", "2a", 0.3185, 0, 0.7983], ["I", "2a", 0.9704, 0, 0.4648]], "relaxed_in": "r²SCAN+rVV10", "starting_structure": "a calculated one from the Open Quantum Materials Database"}, "values": {"magnetic_order": "antiferromagnetic", "kind_of_order_is_decided_in_this_method": true, "net_moment_μB_per_formula_unit": 0.0, "site_moments_μB": {"Gd": [6.92, -6.92]}, "with_spin_orbit": {"sizes_of_spin_moments_μB": {"Gd": 6.9}}, "without_it_on_the_same_k_points": {"sizes_of_spin_moments_μB": {"Gd": 6.92}}, "list_of_orders": [{"order": "the ground state's order (spins opposed in none of the Gd–Gd pairs at 3.91 Å, all at 4.13 Å, none at 7.27 Å and none at 10.51 Å)", "energy_meV_per_magnetic_atom": -17.8}, {"order": "spins opposed in none of the Gd–Gd pairs at 3.91 Å, all at 4.13 Å, none at 7.27 Å and half at 10.51 Å", "energy_meV_per_magnetic_atom": -15.2}, {"order": "spins opposed in none of the Gd–Gd pairs at 3.91 Å, all at 4.13 Å, none at 7.27 Å and all at 10.51 Å", "energy_meV_per_magnetic_atom": -12.8}, {"order": "spins opposed in none of the Gd–Gd pairs at 3.91 Å, none at 4.13 Å, none at 7.27 Å and all at 10.51 Å", "energy_meV_per_magnetic_atom": -0.1}, {"order": "parallel spins", "energy_meV_per_magnetic_atom": 0}, {"order": "spins opposed in all of the Gd–Gd pairs at 3.91 Å, half at 4.13 Å, all at 7.27 Å and none at 10.51 Å", "energy_meV_per_magnetic_atom": 1.7}]}, "ground_state": {"method": "r²SCAN+rVV10", "program": "dft", "energy_above_hull_meV_per_atom": 0}, "notes_on_the_results": {"notes": ["By their coarse meshes of k-points, the list's energies can be several meV off.", "Spins are parallel out to 3.91 Å, and opposed in all of the Gd–Gd pairs at 4.13 Å. The spins form alternating (100) layers, 3.6 Å apart.", "This is the lowest state found from 12 collinear starts. The list's distances and energies, per Gd, are from rougher runs with fewer k-points, on the structure relaxed from parallel spins. With the two compared states relaxed and with the full k-points, this state lies 18.2 meV per Gd below parallel spins. The list leaves out further states, from +2.4 up.", "r²SCAN+rVV10 can choose the wrong magnetic order in a metal."]}}